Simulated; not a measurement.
{"formula": "SrNiCuSi", "space_group": "P-6m2", "property": "relaxed structure and formation energy", "method": {"name": "r²SCAN", "program": "dft", "known_error": "On alloys and other crystals with few anions or none in our tests, it missed measured formation enthalpies by 0.05 eV per atom and volumes by 1.5% on average. Its competing phases and elements may have used any of our builds. Put on one zero, their energies agreed within 0.13 meV per atom in nine of ten, but about one magnetic run in fifty ended in another state."}, "notes": ["A learned potential took the relaxation's first steps, and DFT finished it. No distortion of lower symmetry was looked for, except any that an order of spins or orbitals brings, so the crystal may be unstable against one.", "The hull is built from a list of measured and predicted phases of these elements, in the same method. Most of those were relaxed by a learned potential and then loosely by DFT, which in a few left the potential's cell as it was.", "In our tests the cohesive energies of 22 transition metals missed by 0.4 eV per atom on average, and a compound carries its elements' errors in proportion.", "The states at the Fermi level are averaged over about 0.1 eV.", "A label such as Sr1 counts that element's sites, in the structure's order.", "The formation energy is relative to fcc Sr (ferromagnetic in r²SCAN, unlike the real metal; the moments lower that metal by about 8 meV per Sr atom), ferromagnetic fcc Ni, fcc Cu and diamond Si.", "Our list of phases has no other structure of this formula, so none was compared."], "values": {"formation_energy_eV_per_atom": -0.411, "energy_above_hull_meV_per_atom": 7, "cohesive_energy_eV_per_atom": 4.16, "band_gap_eV": 0.0, "states_at_fermi_level_per_eV_per_atom": 0.45, "unenhanced_sommerfeld_coefficient_mJ_per_K2_per_mol_of_atoms": 1.07, "density_g_per_cm3": 5.23, "volume_Å3_per_atom": 18.88, "magnetic_order": "none", "dimensions_of_bonding": 3, "is_polar": false, "nearest_neighbours_Å": {"Ni–Si": 2.35, "Cu–Si": 2.39, "Sr–Ni": 2.95, "Sr–Cu": 3.04}, "neighbours": {"Sr1": "2 Ni at 2.95 Å (180° apart), 6 Cu at 3.25 Å and 6 Si at 3.60 Å", "Sr2": "2 Cu at 3.04 Å, 6 Ni at 3.31 Å and 6 Si at 3.46 Å", "Ni": "3 Si at 2.35 Å, 3 Cu at 2.44 Å and 4 Sr (1 at 2.95 and 3 at 3.31 Å)", "Cu": "3 Si at 2.39 Å, 3 Ni at 2.44 Å and 4 Sr (1 at 3.04 and 3 at 3.25 Å)", "Si": "3 Ni at 2.35 Å, 3 Cu at 2.39 Å and 6 Sr (3 at 3.46 and 3 at 3.60 Å)"}, "lowest_mixture_of_other_formulas": [{"formula": "SrNiSi", "space_group": "P2_13", "share_of_atoms": 0.621, "formation_energy_eV_per_atom": -0.552, "structure_is_by_analogy": true}, {"formula": "SrCu13", "space_group": "Fm-3c", "share_of_atoms": 0.241, "formation_energy_eV_per_atom": -0.031, "structure_is_by_analogy": true}, {"formula": "SrNi5Si3", "space_group": "Cmcm", "share_of_atoms": 0.078, "formation_energy_eV_per_atom": -0.587, "structure_is_from": "Alexandria"}, {"formula": "Sr2Cu3Si2", "space_group": "R-3m", "share_of_atoms": 0.06, "formation_energy_eV_per_atom": -0.369, "structure_is_from": "our own calculations"}], "energy_above_that_mixture_meV_per_atom": 7}, "structure": {"cell": {"a": 4.061, "c": 10.578}, "sites": [["Sr", "1a", 0, 0, 0], ["Sr", "1d", "1/3", "2/3", 0.5], ["Ni", "2g", 0, 0, 0.2786], ["Cu", "2h", "1/3", "2/3", 0.213], ["Si", "2i", "2/3", "1/3", 0.2589]], "relaxed_in": "r²SCAN", "before_relaxation": {"source": "a calculated one from the Open Quantum Materials Database", "space_group": "P-6m2", "cell": {"a": 4.074, "c": 10.51}, "sites": [["Sr", "1a", 0, 0, 0], ["Sr", "1d", "1/3", "2/3", 0.5], ["Ni", "2g", 0, 0, 0.281], ["Cu", "2h", "1/3", "2/3", 0.2105], ["Si", "2i", "2/3", "1/3", 0.2593]]}}, "notes_on_the_results": {"notes": ["No lower state came from starting with parallel or opposed spins."]}, "run_times": {"relaxation_and_ground_state": ["The learned potential PET-OMat, first guess at the structure, which DFT may not use (8 atoms): 8 s on 4 vCPUs (Intel Xeon).", "r²SCAN single point, 10 runs: from 8 s (8 atoms, 324 k-points, light settings) to 70 s (16 atoms, 162 k-points, spin-polarised, light settings) on 4 vCPUs, summing to 5.1 min.", "r²SCAN single point, 2 runs (16 atoms, 200 k-points, spin-polarised, light settings): 22 s each on 16 vCPUs (AMD EPYC).", "r²SCAN relaxation (8 atoms, 324 k-points, 6 steps): 43 s on 4 vCPUs (Intel Xeon).", "r²SCAN single point with band energies (8 atoms, 400 k-points, bands at 138 k-points): 22 s on 4 vCPUs (AMD EPYC).", "Together these used 37 vCPU-minutes."]}}